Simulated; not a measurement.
{"formula": "Mg3PN", "space_group": "Pnma", "property": "electric field gradients and quadrupole couplings", "method": {"name": "r²SCAN", "program": "our DFT code", "known_error": "In our tests on 74 crystals, 83 quadrupole couplings of various elements lay typically 10% from the measured ones, and within 25% four times in five, though small ones can be far off."}, "notes": ["The gradients are for atoms at rest. Vzz is the tensor's principal value of largest size. A coupling is the size of eQVzz/h, for the isotope's tabulated quadrupole moment Q (Stone, IAEA, INDC(NDS)-0833, 2021). A site's number counts its element's sites in the structure's order.", "The remaining notes are on the crystal's structure and ground state.", "The gap in r²SCAN is typically 20 to 30% too narrow, by our tests."], "caution": "Some of these results are doubtful; see the notes after them.", "structure": {"cell": {"a": 5.885, "b": 8.312, "c": 5.894}, "sites": [["Mg", "4c", 0.0122, 0.25, 0.0571], ["Mg", "8d", 0.2182, 0.0297, 0.7183], ["P", "4c", 0.4798, 0.25, 0.9976], ["N", "4a", 0, 0, 0]], "relaxed_in": "r²SCAN", "starting_structure": "a calculated one from the Alexandria database"}, "values": {"sites": {"Mg1": {"Vzz_1e21_V_per_m2": -4.19, "asymmetry": 0.25, "isotope": "25Mg", "quadrupole_coupling_size_MHz": 20.2, "highest_NQR_line_MHz": 5.98}, "Mg2": {"Vzz_1e21_V_per_m2": -4.08, "asymmetry": 0.19, "isotope": "25Mg", "quadrupole_coupling_size_MHz": 19.6, "highest_NQR_line_MHz": 5.85}, "P": {"Vzz_1e21_V_per_m2": -0.37, "asymmetry": 0.89}, "N": {"Vzz_1e21_V_per_m2": -0.59, "asymmetry": 0.51, "Vzz_axis": "at 46° to its shortest bond (to Mg)", "isotope": "14N", "quadrupole_coupling_size_MHz": 0.291, "highest_NQR_line_MHz": 0.256}}}, "ground_state": {"method": "r²SCAN", "program": "our DFT code", "energy_above_hull_meV_per_atom": 0, "magnetic_order": "none"}, "notes_on_the_results": {"notes": ["By Löwdin's projections, N's p orbital along the axis of Vzz holds 1.71 electrons, and the two across it 1.69 each on average. These counts move charge from anions to cations, so they compare only between sites with like neighbours, and to about 0.03 electron. In our tests an imbalance of under 0.2 electron followed the gradient poorly.", "Where the asymmetry is near 1, Vzz's sign and axis say little.", "The remaining notes are on the crystal's structure and ground state.", "Only estimates put some other structures of this formula higher, so one may still be lower. They rest on stored DFT results in ABINIT's r²SCAN and VASP's r²SCAN+rVV10, shifted by a fit to the scale of our DFT code's r²SCAN. Only the shift depends on structures that a learned potential relaxed."]}, "run_times": {"this_property": ["Our DFT code, r²SCAN single point with electric field gradients (20 atoms, 150 k-points): 16 s on 4 vCPUs (AMD EPYC).", "Our DFT code, r²SCAN single point (20 atoms, 150 k-points): 26 s on 4 vCPUs (AMD EPYC).", "Together these used 2.8 vCPU-minutes."]}}